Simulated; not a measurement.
{"formula": "Ba2ZnGa7", "space_group": "P-4m2", "property": "plasma frequency and Fermi velocity", "method": {"name": "r²SCAN", "program": "The DFT code and BoltzTraP2 26.3.1", "known_error": "In our tests on 28 metals, its plasma frequencies missed the measured ones by 13% in the median and were mostly too high, most of all in the magnets Fe and FeSn, at 1.7 and 2.6 times the measured."}, "notes": ["BoltzTraP2 interpolated the bands from 10875 irreducible k-points. The sums over the Fermi surface are at 300 K, without spin–orbit coupling. The plasma frequency is Drude's, unscreened. All electrons are taken to have one mean free path λ, which isn't calculated. Correlations that make electrons heavier are left out."], "values": {"plasma_frequency_eV": 3.9, "rms_fermi_velocity_1e5_m_per_s": 7.18, "resistivity_times_mean_free_path_1e-16_ohm_m2": 24.7, "lowest_plasma_frequency_eV": 2.79, "highest_plasma_frequency_eV": 4.35, "resistivity_times_mean_free_path_along_best_axis_1e-16_ohm_m2": 20.3, "resistivity_times_mean_free_path_along_worst_axis_1e-16_ohm_m2": 44.0}, "structure": {"cell": {"a": 4.522, "c": 10.829}, "sites": [["Ba", "2g", 0, 0.5, 0.25], ["Zn", "1a", 0, 0, 0], ["Ga", "1b", 0.5, 0.5, 0], ["Ga", "1c", 0.5, 0.5, 0.5], ["Ga", "1d", 0, 0, 0.5], ["Ga", "2g", 0, 0.5, 0.6296], ["Ga", "2g", 0, 0.5, 0.8727]], "relaxed_in": "r²SCAN", "starting_structure": "a calculated one from the Alexandria database"}, "ground_state": {"method": "r²SCAN", "program": "dft", "energy_above_hull_meV_per_atom": 1, "magnetic_order": "none"}, "notes_on_the_results": {"notes": ["The plasma frequency is 4.35 eV in the ab plane and 2.79 along c, with a root mean square of 3.90. On their own k-mesh, these sums have 0.25 states per eV and atom at the Fermi level.", "The resistivity times λ is 20.3 × 10⁻¹⁶ Ω m² in the ab plane and 44.0 along c, with a harmonic mean of 24.7."]}, "run_times": {"this_property": ["r²SCAN single point with band energies (10 atoms, 196 k-points, bands at 42 k-points): 24 s on 4 vCPUs (AMD EPYC).", "r²SCAN single point with band energies, 16 runs (10 atoms, 196 k-points): from 13 s (bands at 105 k-points) to 91 s (bands at 2,719 k-points) on 16 vCPUs (AMD EPYC), summing to 13 min.", "BoltzTraP2, band interpolation and Boltzmann transport, 5 runs (10 atoms, 5 bands): from 4 s (105 irreducible k-points) to 17 s (1,507 irreducible k-points) on 4 vCPUs (Intel Xeon), summing to 39 s.", "BoltzTraP2, band interpolation and Boltzmann transport, 2 runs (10 atoms, 5 bands): 96 s (4,125 irreducible k-points) and 12 min (10,875 irreducible k-points) on 32 vCPUs (AMD EPYC).", "Together these used 11 vCPU-hours."]}}